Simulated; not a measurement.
{"formula": "SrPd6Si6", "space_group": "Ibam", "property": "orbital make-up of the electronic states", "method": {"name": "r²SCAN, with Löwdin's projections of the states", "program": "our DFT code", "known_error": "In our tests on 61 crystals, our DFT code and VASP agreed within 0.05 eV on a centre and 1 point on a share nine times in ten, but another choice of orbitals often changes a share by 10 to 60% of itself, and typically moves a centre by 0.1 eV, or by 0.3 for an early metal's d and 0.7 for a metal's p."}, "notes": ["Our DFT code projects the states on free atoms' orbitals, made orthogonal by Löwdin's method, and our own script averages over energy, so counts and shares are approximate.", "A shell's centre is the mean energy of the middle 80% of its filled states, over all its element's atoms, and its marks are the means around their 10% and 90% points. Its count includes its share of the bonds, so a formally empty shell has one too.", "Energies are from the Fermi level, and states are counted down to −12 eV, or −17 for Si 3p. A shell may have gaps between its marks, so its centre is a mean and needn't be a level. Weight in a distant band can pull a mark far out, and the centre too.", "Densities of states are of both spins, and are converged to about 5%, except beside narrow peaks and in dips. Those at the Fermi level are averaged over about 0.1 eV, so beside a steep edge they take in its tail.", "The rest of the states lies in shells that aren't named, such as most elements' outer s, or in no orbital, as between the atoms. Most metals' empty p shells aren't projected on, so their neighbours' counts and shares take in part of that weight.", "The empty d shell of Sr is projected on for the shares, and not for the counts.", "The d shell of Sr is wide enough to take in part of the neighbours' states, so its weight at the Fermi level can be too high."], "values": {"filled_shells": {"Pd 4d": {"electrons_per_atom": 9.3, "centre_eV": -4.04, "lower_mark_eV": -6.1, "upper_mark_eV": -2.0}, "Si 3p": {"electrons_per_atom": 2.8, "centre_eV": -4.42, "lower_mark_eV": -8.6, "upper_mark_eV": -0.9}}, "states_at_the_fermi_level_per_eV_per_atom": 0.27, "mean_states_per_eV_per_atom_in_ranges_from_the_fermi_level": {"−1.5 to 0 eV": 0.39, "−0.3 to 0 eV": 0.26, "0 to 0.3 eV": 0.27, "0 to 1.5 eV": 0.26}, "shares_at_the_fermi_level_percent": {"Si 3p": 40, "Pd 4d": 31, "Sr 4d": 12, "the rest": 17}, "states_at_the_fermi_level_per_eV_per_atom_of_its_element": {"Sr 4d": 0.42, "Pd 4d": 0.18, "Si 3p": 0.24}}, "structure": {"cell": {"a": 8.042, "b": 8.309, "c": 12.19}, "sites": [["Sr", "4a", 0, 0, 0.25], ["Pd", "8j", 0.1819, 0.0332, 0], ["Pd", "16k", 0.1382, 0.3584, 0.3193], ["Si", "8j", 0.0653, 0.7648, 0], ["Si", "16k", 0.1634, 0.3427, 0.117]], "relaxed_in": "r²SCAN", "starting_structure": "a calculated one from the Materials Project"}, "ground_state": {"method": "r²SCAN", "program": "our DFT code", "energy_above_hull_meV_per_atom": 0, "magnetic_order": "none"}, "notes_on_the_results": {"notes": ["Within 1.5 eV of the Fermi level the density of states, per eV and atom and averaged over about 0.1 eV, is highest (0.60) at −1.25 eV. Within 1.5 eV of the Fermi level it is lowest (0.15) at +0.55 eV."]}, "run_times": {"this_property": ["Our DFT code, r²SCAN single point with density of states, 2 runs (26 atoms, 6×6×6 k-mesh, 11×11×11 k-mesh for the density of states): 69 s to 2.5 min each on 16 vCPUs.", "Of these, the runs added for the analysis of the shells (methods run: r²SCAN) used 40 vCPU-minutes.", "Of these, the runs added for the analysis of the Fermi level (methods run: r²SCAN) used 18 vCPU-minutes.", "A calculation may also rest on runs that weren't added for it."]}}